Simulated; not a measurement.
{"formula": "BaVO(H2PO4)(PO4)·H2O", "space_group": "P2_1/c", "property": "relaxed structure and formation energy", "method": {"name": "r²SCAN+U (U = 1 eV on V)", "program": "dft", "known_error": "On oxides and halides with a U in our tests, it missed measured formation enthalpies by 0.03 eV per atom and volumes by 1% on average. Its competing phases and elements may have used any of our builds. Put on one zero, their energies agreed within 0.13 meV per atom in nine of ten, but about one magnetic run in fifty ended in another state."}, "notes": ["A learned potential took the relaxation's first steps, and DFT finished it. No distortion of lower symmetry was looked for, except any that an order of spins or orbitals brings, so the crystal may be unstable against one.", "The hull is built from a list of measured and predicted phases of these elements, in the same method. Most of those were relaxed by a learned potential and then loosely by DFT, which in a few left the potential's cell as it was.", "The energies of the metals with a U, and of O₂, F₂ and Cl₂, each have a shift that is fitted to measured formation enthalpies.", "The formation energy leaves out zero-point energy, which matters with so much hydrogen.", "A label such as H1 counts that element's sites, in the structure's order.", "The formation energy is relative to bcc Ba, V's fitted energy, H₂ molecules, black P (measured enthalpies usually start from red P or else from white P, which lies higher) and O₂'s fitted energy.", "Our list of phases has no other structure of this formula, so none was compared.", "In our tests on six oxides and oxyhalides of Ti or V with one d electron, the gap in r²SCAN with a U was 0.1 to 0.7 eV too narrow in three, but about 0.8 too wide in the three whose measured gaps are only 0.1 to 0.2 eV.", "r²SCAN+U can choose the wrong magnetic order, or give one to a crystal that really has none.", "A U can give moments to a compound with one d electron that really has none, as it does the metal SrVO₃, and VO₂, whose ions really pair."], "caution": "Some of these results are doubtful; see the notes after them.", "values": {"formation_energy_eV_per_atom": -2.24, "energy_above_hull_meV_per_atom": 0, "band_gap_eV": 2.21, "gap_is_direct": false, "least_direct_gap_eV": 2.24, "density_g_per_cm3": 3.54, "volume_Å3_per_atom": 10.79, "magnetic_order": "ferromagnetic", "kind_of_order_is_decided_in_this_method": false, "net_moment_μB_per_formula_unit": 1.0, "dimensions_of_bonding": 3, "is_polar": false, "nearest_neighbours_Å": {"H–O": 0.98, "P–O": 1.51, "V–O": 1.61, "Ba–O": 2.76}, "neighbours": {"Ba": "11 O at 2.76 to 3.28 Å [1 more O at 3.73 Å]", "V": "6 O (1 at 1.61 and 5 at 1.98 to 2.26 Å) [VO₆ octahedron, uneven bonds, angles 79 to 102°]", "H1, H2, H3 and H4": "1 O at 0.98 to 1.02 Å, facing 1 O at 1.55 to 1.75 Å (O–H···O 164 to 178°)", "P1 and P2": "4 O at 1.51 to 1.58 Å", "O1 and O8": "1 P at 1.51 to 1.55 Å, 1 V at 1.98 to 2.01 Å (P–O–V 128 to 156°) and 1 Ba at 3.28 Å", "O2": "1 V at 1.61 Å and 2 Ba at 2.91 and 2.92 Å", "O3": "2 H at 0.98 and 0.99 Å (105° apart) and 2 Ba at 2.76 and 2.82 Å (Ba–O–Ba 97°)", "O4": "1 P at 1.54 Å, 1 V at 1.99 Å (P–O–V 128°) and 1 Ba at 2.80 Å", "O5": "1 P at 1.55 Å and 1 V at 2.04 Å (P–O–V 138°)", "O6": "1 P at 1.53 Å and 1 Ba at 2.86 Å", "O7": "1 P at 1.51 Å, 1 V at 2.26 Å (P–O–V 132°) and 1 Ba at 2.76 Å", "O9 and O10": "1 H at 1.01 to 1.02 Å, 1 P at 1.58 Å and 1 Ba at 2.97 to 3.08 Å"}, "shortest_distances_of_other_pairs_Å": {"Ba–V": 3.85}, "lowest_mixture_of_other_formulas": [{"formula": "BaV(PO4)2", "space_group": "C2/m", "share_of_atoms": 0.667, "formation_energy_eV_per_atom": -2.812, "structure_is_from": "OQMD"}, {"formula": "H2O", "space_group": "Cmc2_1", "share_of_atoms": 0.333, "formation_energy_eV_per_atom": -1.094, "structure_is_from": "the Materials Project"}], "energy_above_that_mixture_meV_per_atom": 0}, "structure": {"cell": {"a": 10.879, "b": 6.415, "c": 13.975, "beta": 127.23}, "sites": [["Ba", "4e", 0.2058, 0.1393, 0.0525], ["V", "4e", 0.1855, 0.0167, 0.3175], ["H", "4e", 0.0698, 0.6651, 0.9506], ["H", "4e", 0.1408, 0.6432, 0.0859], ["H", "4e", 0.3614, 0.6603, 0.4727], ["H", "4e", 0.38, 0.5833, 0.2262], ["P", "4e", 0.1595, 0.5026, 0.2632], ["P", "4e", 0.4622, 0.6182, 0.1148], ["O", "4e", 0.0172, 0.0127, 0.337], ["O", "4e", 0.0737, 0.0114, 0.1729], ["O", "4e", 0.0881, 0.743, 0.0186], ["O", "4e", 0.2005, 0.1785, 0.8503], ["O", "4e", 0.2166, 0.7014, 0.3416], ["O", "4e", 0.2345, 0.0256, 0.7], ["O", "4e", 0.3276, 0.0153, 0.52], ["O", "4e", 0.3815, 0.0323, 0.3374], ["O", "4e", 0.4379, 0.6542, 0.5633], ["O", "4e", 0.4675, 0.6479, 0.2293]], "relaxed_in": "r²SCAN+U (U = 1 eV on V)", "before_relaxation": {"source": "a calculated one from the Materials Project", "space_group": "P2_1/c", "cell": {"a": 10.985, "b": 6.494, "c": 14.186, "beta": 127.12}, "sites": [["Ba", "4e", 0.208, 0.137, 0.0531], ["V", "4e", 0.1866, 0.0183, 0.3177], ["H", "4e", 0.0672, 0.662, 0.9494], ["H", "4e", 0.1374, 0.6444, 0.0845], ["H", "4e", 0.3559, 0.6657, 0.4701], ["H", "4e", 0.3756, 0.5821, 0.2232], ["P", "4e", 0.1589, 0.5044, 0.2628], ["P", "4e", 0.4604, 0.6154, 0.1135], ["O", "4e", 0.0176, 0.0132, 0.3363], ["O", "4e", 0.0752, 0.0087, 0.1735], ["O", "4e", 0.0847, 0.7421, 0.0163], ["O", "4e", 0.2003, 0.1775, 0.8485], ["O", "4e", 0.2169, 0.7014, 0.3418], ["O", "4e", 0.2323, 0.02, 0.6984], ["O", "4e", 0.3283, 0.0207, 0.5199], ["O", "4e", 0.3822, 0.0344, 0.3382], ["O", "4e", 0.4328, 0.6584, 0.5611], ["O", "4e", 0.4655, 0.6427, 0.2272]]}}, "notes_on_the_results": {"notes": ["Through its 11 O, Ba shares faces with 1 Ba and 1 V, edges with 1 V and 1 P, and corners with 1 V and 5 P. Through its 6 O, V shares a face with 1 Ba, an edge with 1 Ba, and corners with 1 Ba and 5 P. Through its 4 O, P1 shares corners with 3 Ba and 3 V. Through its 4 O, P2 shares an edge with 1 Ba, and corners with 2 Ba and 2 V.", "The relaxed crystal is itself among the listed phases, one from the Materials Project, and the Materials Project or the COD lists a sample in its space group.", "The magnetic order is undecided, since the lowest states are too close to rank with confidence.", "Occupations of the d shells' natural orbitals, out of 1 for each spin, with U = 1 eV on V: V, majority 0.99, 0.37, 0.28, 0.27, 0.23 and minority 0.32, 0.22, 0.21 × 2, 0.08.", "The electrons with a U may settle in several states, and this is the lowest that a search found in this cell.", "The band gap is indirect, from the zone-boundary point k = (0.5, 0, 0) to the zone-boundary point k = (0.5, 0.5, −0.5). Both edges of the gap belong to the majority spin. The least direct gap within one spin lies at the zone-boundary point k = (0.5, 0, 0). Here k is in the reciprocal axes of the conventional cell."]}, "run_times": {"relaxation_and_ground_state": ["The learned potential PET-OMat, first guess at the structure, which DFT may not use (72 atoms): 23 s on 4 vCPUs (AMD EPYC).", "r²SCAN+U single point, 29 runs: from 9 s (72 atoms, 12 k-points, light settings) to 4.0 min (144 atoms, 36 k-points, spin-polarised) on 16 vCPUs (AMD EPYC), summing to 22 min.", "r²SCAN+U search for the lowest filling of the orbitals, 2 runs (72 atoms, spin-polarised, light settings): 22 s (4 k-points) and 28 s (9 k-points) on 16 vCPUs (AMD EPYC).", "r²SCAN+U relaxation (72 atoms, 12 k-points, spin-polarised, 9 steps): 67 s on 16 vCPUs (AMD EPYC).", "r²SCAN+U single point with band energies, 2 runs (72 atoms, 72 k-points, spin-polarised): 86 s (bands at 33 k-points) and 2.1 min (bands at 63 k-points) on 16 vCPUs (AMD EPYC).", "Together these used 7.5 vCPU-hours."]}}